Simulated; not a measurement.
{"formula": "YBO2Se", "space_group": "Cmc2_1", "property": "vacancy", "of": {"defect": "Y vacancy", "charge": 0}, "method": {"name": "r²SCAN supercell, relaxed in a fixed cell", "program": "dft", "known_error": "In 25 pure metals the vacancy's energy was 0.3 eV from the measured one on average and up to 1.1 eV off, and five vacancies other than O's in compounds with a gap were 0.2 to 1.1 eV too low; no alloy or metallic compound was checked, and of magnetic compounds only two oxides, whose O vacancies were 0.3 and 0.9 eV too high."}, "notes": ["It is in a supercell of 60 atoms that repeats every 10.1 Å.", "In the compound the chemical potential of Y is at most its element's, and wherever it is lower, the vacancy costs less by as much.", "Only the neutral defect was calculated, though in a crystal with a gap a charged one may cost less.", "The remaining notes are on the crystal's structure and ground state.", "The gap in r²SCAN is typically 20 to 30% too narrow, by our tests."], "structure": {"cell": {"a": 5.635, "b": 16.49, "c": 4.18}, "sites": [["Y", "4a", 0, 0.1805, 0], ["B", "4a", 0, 0.0403, 0.4118], ["O", "4a", 0, 0.0315, 0.0808], ["O", "4a", 0, 0.116, 0.5155], ["Se", "4a", 0, 0.31, 0.5076]], "relaxed_in": "r²SCAN", "starting_structure": "a calculated one from the Open Quantum Materials Database"}, "values": {"formation_energy_with_its_atom_put_in_its_element_eV": 9.79, "the_same_with_no_atom_moved_eV": 11.43, "element_as": "hcp Y (space group P6_3/mmc, ferromagnetic in r²SCAN, unlike the real metal; the moments lower that metal by about 40 meV per Y atom)", "change_of_net_moment_muB": 1.0}, "ground_state": {"method": "r²SCAN", "program": "dft", "energy_above_hull_meV_per_atom": 0, "magnetic_order": "none"}, "notes_on_the_results": {"notes": ["Relaxing moves the nearest atoms: 3 O by 0.04 to 0.16 Å outwards. The distances that shorten by 0.4 Å or more, to under 3.6 Å, are 1 Se–Se from 4.03 to 2.37 Å, 1 Se–Se from 4.03 to 3.12 Å, 1 O–Se from 3.70 to 2.92 Å, 1 O–Se from 3.73 to 3.23 Å and 1 O–Se from 3.85 to 3.45 Å. One further Se atom moves by 2.1 Å.", "The crystal's gap in r²SCAN is 2.77 eV, and the vacancy leaves 1.0 electrons in it, about 0.5 eV above the valence band, and 1.0 empty states in it, about 1.5 eV above the valence band, and 1.0 empty states in it, about 2.4 eV above the valence band. Further empty levels lie down to about 0.3 eV under the conduction band.", "One Se lies 8.1 Å away, about as far as the supercell reaches, yet its bond to one Y, which is 5.6 Å from the defect, goes from 2.82 to 2.65 Å. So the distortion may be that of the defect and its copies together, and a lone one's may differ. A learned potential (PET-OMat) gave DFT its first guess. It also pushed the atoms around this vacancy to look for other minima, and the lowest that it reached in that way led DFT to the form that counts. Such a search can miss a still lower one. From the undistorted crystal, DFT reached the same energy. Eight further starting structures for DFT had a new bond between two of the vacancy's anions, or one anion moved into the empty site. Those gave no clearly lower form. Also relaxed: the same site from its first guess, 0.16 eV higher (its largest move is Se's 1.10 Å and its shortest new contact is Se–Se at 2.41 Å); the same site from a starting structure with bonded anions, 0.37 eV higher (its largest move is Se's 1.99 Å, its shortest new contact is Se–Se at 2.41 Å and its highest filled level lies about 0.6 eV above the valence band); the same site from a starting structure with an anion in the empty site, 1.81 eV higher (its largest move is O's 2.01 Å and its shortest new contact is O–Se at 1.83 Å); the same site from a starting structure with an anion in the empty site, 5.62 eV higher."]}, "run_times": {"this_property": ["The learned potential PET-OMat, relaxations of a supercell with a vacancy (59 atoms, 1 defect position): 2.4 min on 16 vCPUs (AMD EPYC).", "r²SCAN relaxation in a fixed cell, 21 runs (8 k-points): from 26 s (60 atoms, 6 steps) to 1.7 min (59 atoms, 23 steps) on 16 vCPUs (AMD EPYC), summing to 23 min.", "r²SCAN single point, 25 runs (59 atoms): from 26 s (8 k-points, spin-polarised) to 67 s (18 k-points, spin-polarised) on 16 vCPUs (AMD EPYC), summing to 16 min.", "r²SCAN single point, 2 runs (10 atoms): 11 s (48 k-points) and 15 s (108 k-points) on 4 vCPUs (AMD EPYC).", "Together these used 11 vCPU-hours.", "Its runs, timed or not, include those on the perfect crystal, but not any shared ones behind its element's energy."]}}